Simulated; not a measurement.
{"formula": "NaPu(PO4)2", "space_group": "C2/m", "property": "effective masses", "method": {"name": "r²SCAN without spin–orbit coupling or phonons, as the bare bands' conductivity masses, averaged over each edge's carriers at 300 K", "program": "The DFT code and BoltzTraP2 26.3.1"}, "notes": ["A carrier's mass is the harmonic mean over directions.", "The distance to the next band is the least at one k-point, among the states within 0.1 eV of the edge.", "The masses are averaged over magnetic domains.", "A density-of-states mass is that of one band with both spins which would hold as many carriers.", "The moments are held in their order, which a real crystal may have lost at 300 K. Another order, even of nearly the same energy, can halve or double a heavy mass.", "Values are capped at 50 mₑ. A heavier mass is only rough, and the interpolation's noise can make it far too light.", "In reality an actinide's 5f bands are much changed by spin–orbit coupling and by correlation, which are left out, so the figures for any edge that is made of them are only a rough guide.", "Coordinates of k are in the reciprocal axes of the conventional cell.", "The remaining notes are on the crystal's structure and ground state.", "A partly filled 5f shell has several states in r²SCAN, and a calculation can end in one that is up to 0.1 eV per atom above the lowest, with another gap and another ranking of the magnetic orders.", "r²SCAN puts the filled 5f levels of plutonium too high and the empty ones too low, so the real gap may be much wider than r²SCAN's, as it was by 1.5 to 2 eV in our tests of three dioxides.", "r²SCAN can choose the wrong magnetic order, or give one to a crystal that really has none."], "caution": "Some of these results are doubtful; see the notes after them.", "structure": {"cell": {"a": 8.4, "b": 5.52, "c": 7.456, "beta": 91.62}, "sites": [["Na", "2a", 0, 0, 0], ["Pu", "2c", 0, 0, 0.5], ["P", "4i", 0.3494, 0, 0.2712], ["O", "4i", 0.245, 0, 0.4431], ["O", "4i", 0.2572, 0, 0.1002], ["O", "8j", 0.041, 0.2719, 0.7055]], "relaxed_in": "r²SCAN", "starting_structure": "a calculated one from the Alexandria database"}, "values": {"electron_mass_mₑ": 39, "electron_masses_by_direction_mₑ": {"along b": 16, "along a": "over 50", "normal to the ab plane": "over 50"}, "electron_density_of_states_mass_mₑ": 17, "effective_density_of_conduction_states_at_300_K_per_cm3": 1.7e+21, "conduction_bottom_at": "zone-boundary point k = (0.5, 0.5, 0)", "distance_to_the_next_conduction_band_of_its_spin_eV": 0.2, "distance_to_the_conduction_bottom_of_the_other_spin_eV": 0.61, "hole_mass_mₑ": 3.4, "hole_masses_by_direction_mₑ": {"along b": 1.9, "at 22° from the normal to the ab plane": 2.9, "at 19° from [10−1]": 42}, "hole_density_of_states_mass_mₑ": 3.3, "effective_density_of_valence_states_at_300_K_per_cm3": 1.5e+20, "valence_top_at": "Γ", "distance_to_the_next_valence_band_of_its_spin_eV": 0.2, "distance_to_the_valence_top_of_the_other_spin_eV": 0.11}, "ground_state": {"method": "r²SCAN", "program": "dft", "energy_above_hull_meV_per_atom": 86, "magnetic_order": "ferromagnetic", "kind_of_order_is_decided_in_this_method": false}, "notes_on_the_results": {"notes": ["Electrons, whose edge lies at the zone-boundary point k = (0.5, 0.5, 0): 16.1 mₑ along b, 76 along a and 720 normal to the ab plane, with a harmonic mean of 39.1. Their density-of-states mass, that of one band with both spins which would hold as many carriers as all their valleys do, is 16.9 mₑ. At the edge's own wavevector, the next band of its spin lies 0.24 eV higher. Among the states within 0.1 eV of the edge, that vertical distance falls to about 0.20 eV. The other spin's edge lies about 0.61 eV higher.", "The gap of these bands, 0.84 eV, is well under HSE06's, 1.90, so their edges may be other states than the real ones, or have other shapes.", "The remaining notes are on the crystal's structure and ground state.", "The ground state's moments on plutonium are the spins alone, without the orbital moments that spin–orbit coupling brings. The real moments on plutonium, and their order, may be quite different, or they may vanish.", "The magnetic order is undecided, since an order that lay near or below parallel spins in rougher runs has no final run on this structure.", "A distortion to a lower symmetry strains the crystal by up to 0.7% and shifts atoms by up to 0.06 Å, which is averaged out in the structure that is given."], "on_the_method": {"known_error": "We have no test on magnets or on bands as narrow as its electrons' and holes', whose masses depend strongly on the functional, and whose real carriers often hop as small polarons."}}, "run_times": {"this_property": ["r²SCAN single point with band energies, 4 runs (12 atoms, 252 k-points, spin-polarised): from 36 s (bands at 162 k-points) to 2.5 min (bands at 320 k-points) on 16 vCPUs, summing to 6.8 min.", "BoltzTraP2, band interpolation and Boltzmann transport (12 atoms, 7 bands, 423 irreducible k-points): 5 s on 4 vCPUs (AMD EPYC).", "Together these used 1.8 vCPU-hours."]}}